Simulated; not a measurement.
{"formula": "RbBH4", "space_group": "F-43m", "property": "the elastic constants, and the bulk, shear and Young's moduli", "method": {"name": "small strains, starting from the crystal as relaxed in optB86b-vdW", "program": "VASP 6.6.1", "run_in": "optB86b-vdW", "as_run": ["VASP strained the relaxed crystal, in optB86b-vdW."], "in_general": "The cell is strained slightly along each independent direction, its atoms are relaxed, and the elastic constants are read from the stresses, in the ground state's own method and magnetic order. The moduli are Hill's means for a dense polycrystal at 0 K. They say how a perfect crystal gives at first, and nothing of when it yields or breaks. Our DFT code, VASP or ABINIT gives the forces and stresses, and our own scripts fit the constants to them. Outside our DFT code they also relax the atoms, and they correct VASP's stress for its cutoff.", "caveats": ["At room temperature it is cubic, with its BH₄ ions oriented at random. This is an ordered cubic model, in which they all have the same orientation."]}, "notes": ["VASP strained the relaxed crystal, in optB86b-vdW."], "caution": "Some of these results are doubtful; see the notes after them.", "values": {"bulk_modulus_in_GPa": 15, "shear_modulus_in_GPa": 9, "Young's_modulus_in_GPa": 22}, "structure": {"cell": {"a": 6.884}, "sites": [["Rb", "4a", 0, 0, 0], ["B", "4b", 0.5, 0.5, 0.5], ["H", "16e", 0.3965, 0.3965, 0.3965]], "relaxed_in": "optB86b-vdW", "starting_structure": "a calculated one from the Materials Project"}, "notes_on_the_results": {"notes": ["Elastic constants in GPa (atoms relaxed under strains of about 1%): C₁₁ = 37.9, C₁₂ = 3.6, C₄₄ = 5.2.", "A polycrystal, by Hill's mean: bulk modulus 15.0 GPa, shear modulus 8.6 GPa, Young's modulus 21.6 GPa, Poisson's ratio 0.26. The crystal is so anisotropic that the mean is only a rough guide, since Reuss's and Voigt's bounds put the shear modulus between 7.2 and 10.0 GPa."]}, "run_times": {"this_calculation": ["The learned potential PET-OMat, finite-difference Hessian to precondition DFT's relaxation, 2 runs (6 atoms): 8 to 9 s each on 4 vCPUs (Intel Xeon).", "VASP, optB86b-vdW relaxation in a fixed cell for the elastic constants, 2 runs (6 atoms, 6×6×6 k-mesh, 3 steps): 52 to 53 s each on 16 vCPUs.", "Together these used 29 vCPU-minutes."]}}